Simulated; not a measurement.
{"formula": "FePd4", "space_group": "I4/m", "property": "plasma frequency and Fermi velocity", "method": {"name": "r²SCAN", "program": "The DFT code and BoltzTraP2 26.3.1", "known_error": "In our tests on 28 metals, its plasma frequencies missed the measured ones by 13% in the median and were mostly too high, most of all in the magnets Fe and FeSn, at 1.7 and 2.6 times the measured."}, "notes": ["BoltzTraP2 interpolated the bands from 3162 irreducible k-points. The sums over the Fermi surface are at 300 K, without spin–orbit coupling. The plasma frequency is Drude's, unscreened. All electrons are taken to have one mean free path λ, which isn't calculated. Correlations that make electrons heavier are left out.", "These are the figures of the magnetic order that is given, and can change much with that order.", "The remaining notes are on the crystal's structure and ground state.", "r²SCAN puts the magnetic metals Cr, Fe and Co too low in energy beside many of their compounds, so one that has been made can seem unstable, most of all where that element is among its competing phases.", "r²SCAN can give a metal moments that are too large, or that the real one lacks, and can choose the wrong order."], "structure": {"cell": {"a": 6.123, "c": 3.874}, "sites": [["Fe", "2a", 0, 0, 0], ["Pd", "8h", 0.2029, 0.3989, 0]], "relaxed_in": "r²SCAN", "starting_structure": "a calculated one, made by putting other elements into a structure from the Materials Project or the Crystallography Open Database and relaxing it with the learned potential PET-OMat"}, "values": {"plasma_frequency_eV": 4.27, "rms_fermi_velocity_1e5_m_per_s": 3.59, "resistivity_times_mean_free_path_1e-16_ohm_m2": 13.3, "lowest_plasma_frequency_eV": 3.89, "highest_plasma_frequency_eV": 4.45, "resistivity_times_mean_free_path_along_best_axis_1e-16_ohm_m2": 13.3, "resistivity_times_mean_free_path_along_worst_axis_1e-16_ohm_m2": 13.5, "spin_polarisation_of_current_percent": 47}, "ground_state": {"method": "r²SCAN", "program": "dft", "energy_above_hull_meV_per_atom": 26, "magnetic_order": "ferromagnetic"}, "notes_on_the_results": {"notes": ["The plasma frequency is 4.45 eV in the ab plane and 3.89 along c, with a root mean square of 4.27.", "The resistivity times λ is 13.3 × 10⁻¹⁶ Ω m² in the ab plane and 13.5 along c, with a harmonic mean of 13.3.", "The mean plasma frequency is 3.66 eV for the majority spin and 2.20 eV for the minority spin, which add in squares. In these sums the two spins have 0.10 and 0.68 states per eV and atom, with root-mean-square velocities of 8.65 and 1.98 × 10⁵ m/s. With one relaxation time, the current's spin polarisation is 47%, in favour of the majority spin."]}, "run_times": {"this_property": ["r²SCAN single point with band energies, 12 runs (5 atoms, 1,280 k-points, spin-polarised): from 9 s (bands at 168 k-points) to 16 s (bands at 320 k-points) on 16 vCPUs (AMD EPYC), summing to 2.6 min.", "BoltzTraP2, band interpolation and Boltzmann transport, 4 runs (5 atoms, 12 bands): from 20 s (168 irreducible k-points) to 73 s (3,162 irreducible k-points) on 4 vCPUs (Intel Xeon), summing to 2.5 min.", "Together these used 52 vCPU-minutes."]}}